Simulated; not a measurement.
{"material": "amorphous Sr₀.₈Hf₀.₂O₁.₂ on 4H-SiC", "family": "amorphous insulators on GaN and silicon carbide", "design": {"channel": "4H-SiC", "host": "Sr", "guest": "Hf", "share": 0.2, "nitrogen": 0}, "what": "one periodic stack of amorphous Sr₀.₈Hf₀.₂O₁.₂ and 4H-SiC(0001), with two interfaces", "formula": "Hf8Sr32C120H24O60Si120", "method": "Quenched from the melt with the learned potential PET-MAD, and partly relaxed in r²SCAN with the channel's inner planes held. The barriers use this stack's line-up, HSE06 edges for the channel, and dielectric-dependent PBE0 edges for the vibrating glass. The channel is two mirrored halves, whose backs are capped with hydrogen and face each other across a gap.", "check_against_measurements": {"summary": "Barriers for holes were compared with 18 photoemission values from three groups, mostly of simple oxides on GaN. A change of insulator within one group's values was 0.63 eV off, against 1.03 eV for predicting no change, but among the metal oxides alone it was hardly better than predicting no change. Barriers for electrons failed the same check (1.6 eV off, no better than no change), and oxynitrides, the interface's own dipole and the other properties are unchecked.", "properties": {"barrier for holes": {"bar": "missed, with an error in a change of 0.63 eV, where 0.5 was allowed and predicting no change gives 1.03", "least_change_taken_as_resolved": "0.65 eV"}}, "failed": {"barrier for electrons": "an error in a change of 1.63 eV, against a bar of 0.50 and 1.60 for predicting no change"}}, "known_limit": "Against 12 measured cases on GaN and SiC, ten of this method's conduction edges were within about 0.8 eV, as often high as low. MgO's was about 3 eV too low, and that of an oxide of Al and Ti 1.5 eV too high. So a change in the barrier for electrons between insulators was no better than predicting none.", "caveats": ["By our own rule, a cell is partly crystallised if its cations' strongest Bragg peak is over half a perfect crystal's. Glassy ones have 0.15 to 0.4 of it, and some lie between.", "The hybrid's gaps of these glasses can miss those of real films by about 2 eV either way. Silica's is 9.9 eV against a measured 8.9 (Afanas'ev and Stesmans, 2000), and MgO's barriers on GaN are 2.3 eV for holes and 0.1 for electrons, against a measured 1.2 and 2.8 (Supardan and colleagues, 2019)."], "quench_ps": 13.8, "partly_crystallised": false, "strongest_bragg_peak_of_the_cations": 0.27, "barriers_ev": {"electrons": -0.599, "holes": 2.274}, "r2scan_gap_at_one_k_point_ev": 1.388, "largest_force_left_ev_angstrom": 0.18, "structure_from_learned_potential": {"lattice_angstrom": [[9.228, 5.328, 0.0], [-9.228, 5.328, 0.0], [0.0, 0.0, 48.196]], "sites_fractional": [["Si", 0.0013, 0.5037, 0.5703], ["Si", 0.1717, 0.8331, 0.5699], ["Si", 0.0022, 0.0085, 0.5702], ["Si", 0.1656, 0.3337, 0.57], ["Si", 0.3339, 0.6633, 0.5708], ["Si", 0.3349, 0.1647, 0.5693], ["Si", 0.4986, 0.4965, 0.571], ["Si", 0.6654, 0.8389, 0.5706], ["Si", 0.5068, 0.0057, 0.5693], ["Si", 0.6734, 0.341, 0.5694], ["Si", 0.8354, 0.6735, 0.5713], ["Si", 0.8338, 0.1696, 0.5559], ["C", 0.1686, 0.6656, 0.5562], ["C", 0.3373, 0.0002, 0.5558], ["C", 0.1687, 0.1695, 0.5561], ["C", 0.3333, 0.498, 0.5565], ["C", 0.4996, 0.8347, 0.5565], ["C", 0.5026, 0.3338, 0.5563], ["C", 0.6659, 0.6695, 0.5576], ["C", 0.8331, 0.0007, 0.555], ["C", 0.6677, 0.172, 0.5543], ["C", 0.8373, 0.5075, 0.5563], ["C", 0.0032, 0.839, 0.5574], ["C", 0.0019, 0.337, 0.5552], ["Si", 0.167, 0.6668, 0.5171], ["Si", 0.3335, 0.9993, 0.5168], ["Si", 0.1677, 0.1672, 0.5169], ["Si", 0.3338, 0.4995, 0.5172], ["Si", 0.4988, 0.8325, 0.5172], ["Si", 0.5004, 0.334, 0.5171], ["Si", 0.6659, 0.6666, 0.5176], ["Si", 0.8331, 0.9979, 0.5154], ["Si", 0.6648, 0.1675, 0.515], ["Si", 0.8342, 0.5026, 0.5171], ["Si", 0.0009, 0.8342, 0.5175], ["Si", 0.0022, 0.3359, 0.5154], ["C", 0.1667, 0.5, 0.5034], ["C", 0.3333, 0.8333, 0.5034], ["C", 0.1667, 1.0, 0.5034], ["C", 0.3333, 0.3333, 0.5034], ["C", 0.5, 0.6667, 0.5034], ["C", 0.5, 0.1667, 0.5034], ["C", 0.6667, 0.5, 0.5034], ["C", 0.8333, 0.8333, 0.5034], ["C", 0.6667, 1.0, 0.5034], ["C", 0.8333, 0.3333, 0.5034], ["C", 0.0, 0.6667, 0.5034], ["C", 0.0, 0.1667, 0.5034], ["Si", 0.1667, 0.5, 0.4641], ["Si", 0.3333, 0.8333, 0.4641], ["Si", 0.1667, 1.0, 0.4641], ["Si", 0.3333, 0.3333, 0.4641], ["Si", 0.5, 0.6667, 0.4641], ["Si", 0.5, 0.1667, 0.4641], ["Si", 0.6667, 0.5, 0.4641], ["Si", 0.8333, 0.8333, 0.4641], ["Si", 0.6667, 1.0, 0.4641], ["Si", 0.8333, 0.3333, 0.4641], ["Si", 0.0, 0.6667, 0.4641], ["Si", 0.0, 0.1667, 0.4641], ["C", 0.1667, 0.6667, 0.451], ["C", 0.3333, 0.0, 0.451], ["C", 0.1667, 0.1667, 0.451], ["C", 0.3333, 0.5, 0.451], ["C", 0.5, 0.8333, 0.451], ["C", 0.5, 0.3333, 0.451], ["C", 0.6667, 0.6667, 0.451], ["C", 0.8333, 0.0, 0.451], ["C", 0.6667, 0.1667, 0.451], ["C", 0.8333, 0.5, 0.451], ["C", 0.0, 0.8333, 0.451], ["C", 0.0, 0.3333, 0.451], ["Si", 0.1667, 0.6667, 0.4119], ["Si", 0.3333, 0.0, 0.4119], ["Si", 0.1667, 0.1667, 0.4119], ["Si", 0.3333, 0.5, 0.4119], ["Si", 0.5, 0.8333, 0.4119], ["Si", 0.5, 0.3333, 0.4119], ["Si", 0.6667, 0.6667, 0.4119], ["Si", 0.8333, 0.0, 0.4119], ["Si", 0.6667, 0.1667, 0.4119], ["Si", 0.8333, 0.5, 0.4119], ["Si", 0.0, 0.8333, 0.4119], ["Si", 0.0, 0.3333, 0.4119], ["C", 1.0, 0.5, 0.3989], ["C", 0.1667, 0.8333, 0.3989], ["C", 0.0, 0.0, 0.3989], ["C", 0.1667, 0.3333, 0.3989], ["C", 0.3333, 0.6667, 0.3989], ["C", 0.3333, 0.1667, 0.3989], ["C", 0.5, 0.5, 0.3989], ["C", 0.6667, 0.8333, 0.3989], ["C", 0.5, 1.0, 0.3989], ["C", 0.6667, 0.3333, 0.3989], ["C", 0.8333, 0.6667, 0.3989], ["C", 0.8333, 0.1667, 0.3989], ["Si", 1.0, 0.5, 0.3596], ["Si", 0.1667, 0.8333, 0.3596], ["Si", 0.0, 0.0, 0.3596], ["Si", 0.1667, 0.3333, 0.3596], ["Si", 0.3333, 0.6667, 0.3596], ["Si", 0.3333, 0.1667, 0.3596], ["Si", 0.5, 0.5, 0.3596], ["Si", 0.6667, 0.8333, 0.3596], ["Si", 0.5, 1.0, 0.3596], ["Si", 0.6667, 0.3333, 0.3596], ["Si", 0.8333, 0.6667, 0.3596], ["Si", 0.8333, 0.1667, 0.3596], ["C", 0.1667, 0.6667, 0.3465], ["C", 0.3333, 0.0, 0.3465], ["C", 0.1667, 0.1667, 0.3465], ["C", 0.3333, 0.5, 0.3465], ["C", 0.5, 0.8333, 0.3465], ["C", 0.5, 0.3333, 0.3465], ["C", 0.6667, 0.6667, 0.3465], ["C", 0.8333, 0.0, 0.3465], ["C", 0.6667, 0.1667, 0.3465], ["C", 0.8333, 0.5, 0.3465], ["C", 0.0, 0.8333, 0.3465], ["C", 0.0, 0.3333, 0.3465], ["H", 0.1667, 0.6667, 0.3243], ["H", 0.3333, 0.0, 0.3243], ["H", 0.1667, 0.1667, 0.3243], ["H", 0.3333, 0.5, 0.3243], ["H", 0.5, 0.8333, 0.3243], ["H", 0.5, 0.3333, 0.3243], ["H", 0.6667, 0.6667, 0.3243], ["H", 0.8333, 0.0, 0.3243], ["H", 0.6667, 0.1667, 0.3243], ["H", 0.8333, 0.5, 0.3243], ["H", 0.0, 0.8333, 0.3243], ["H", 0.0, 0.3333, 0.3243], ["Si", 0.0012, 0.502, 0.9994], ["Si", 0.1656, 0.8342, 0.9982], ["Si", 0.0033, 0.002, 0.9998], ["Si", 0.1667, 0.3368, 0.0024], ["Si", 0.3308, 0.6711, 0.0018], ["Si", 0.3314, 0.1706, 0.9992], ["Si", 0.4981, 0.505, 0.0001], ["Si", 0.6643, 0.8375, 0.9993], ["Si", 0.5016, 0.0059, 0.9996], ["Si", 0.6674, 0.3407, 1.0], ["Si", 0.8319, 0.6699, 0.9979], ["Si", 0.8343, 0.1656, 0.0014], ["C", 0.1635, 0.668, 0.0134], ["C", 0.3329, 0.0036, 0.0118], ["C", 0.1681, 0.1703, 0.0138], ["C", 0.3341, 0.5042, 0.014], ["C", 0.4998, 0.8388, 0.0133], ["C", 0.4995, 0.3375, 0.0123], ["C", 0.666, 0.6699, 0.012], ["C", 0.833, 0.9991, 0.0133], ["C", 0.6677, 0.1723, 0.0128], ["C", 0.8346, 0.5045, 0.0119], ["C", 0.9986, 0.8323, 0.0123], ["C", 0.999, 0.3355, 0.0135], ["Si", 0.1655, 0.667, 0.0522], ["Si", 0.3329, 0.0004, 0.0516], ["Si", 0.167, 0.1668, 0.0525], ["Si", 0.3339, 0.5008, 0.0528], ["Si", 0.5003, 0.8348, 0.0523], ["Si", 0.4998, 0.3339, 0.052], ["Si", 0.667, 0.6676, 0.0518], ["Si", 0.8331, 0.9993, 0.0522], ["Si", 0.6666, 0.1676, 0.0522], ["Si", 0.834, 0.5013, 0.0518], ["Si", 0.9994, 0.8325, 0.0516], ["Si", 0.9997, 0.3338, 0.0526], ["C", 0.1667, 0.5, 0.0652], ["C", 0.3333, 0.8333, 0.0652], ["C", 0.1667, 1.0, 0.0652], ["C", 0.3333, 0.3333, 0.0652], ["C", 0.5, 0.6667, 0.0652], ["C", 0.5, 0.1667, 0.0652], ["C", 0.6667, 0.5, 0.0652], ["C", 0.8333, 0.8333, 0.0652], ["C", 0.6667, 1.0, 0.0652], ["C", 0.8333, 0.3333, 0.0652], ["C", 0.0, 0.6667, 0.0652], ["C", 0.0, 0.1667, 0.0652], ["Si", 0.1667, 0.5, 0.1045], ["Si", 0.3333, 0.8333, 0.1045], ["Si", 0.1667, 1.0, 0.1045], ["Si", 0.3333, 0.3333, 0.1045], ["Si", 0.5, 0.6667, 0.1045], ["Si", 0.5, 0.1667, 0.1045], ["Si", 0.6667, 0.5, 0.1045], ["Si", 0.8333, 0.8333, 0.1045], ["Si", 0.6667, 1.0, 0.1045], ["Si", 0.8333, 0.3333, 0.1045], ["Si", 0.0, 0.6667, 0.1045], ["Si", 0.0, 0.1667, 0.1045], ["C", 0.1667, 0.6667, 0.1176], ["C", 0.3333, 0.0, 0.1176], ["C", 0.1667, 0.1667, 0.1176], ["C", 0.3333, 0.5, 0.1176], ["C", 0.5, 0.8333, 0.1176], ["C", 0.5, 0.3333, 0.1176], ["C", 0.6667, 0.6667, 0.1176], ["C", 0.8333, 0.0, 0.1176], ["C", 0.6667, 0.1667, 0.1176], ["C", 0.8333, 0.5, 0.1176], ["C", 0.0, 0.8333, 0.1176], ["C", 0.0, 0.3333, 0.1176], ["Si", 0.1667, 0.6667, 0.1567], ["Si", 0.3333, 0.0, 0.1567], ["Si", 0.1667, 0.1667, 0.1567], ["Si", 0.3333, 0.5, 0.1567], ["Si", 0.5, 0.8333, 0.1567], ["Si", 0.5, 0.3333, 0.1567], ["Si", 0.6667, 0.6667, 0.1567], ["Si", 0.8333, 0.0, 0.1567], ["Si", 0.6667, 0.1667, 0.1567], ["Si", 0.8333, 0.5, 0.1567], ["Si", 0.0, 0.8333, 0.1567], ["Si", 0.0, 0.3333, 0.1567], ["C", 1.0, 0.5, 0.1697], ["C", 0.1667, 0.8333, 0.1697], ["C", 0.0, 0.0, 0.1697], ["C", 0.1667, 0.3333, 0.1697], ["C", 0.3333, 0.6667, 0.1697], ["C", 0.3333, 0.1667, 0.1697], ["C", 0.5, 0.5, 0.1697], ["C", 0.6667, 0.8333, 0.1697], ["C", 0.5, 1.0, 0.1697], ["C", 0.6667, 0.3333, 0.1697], ["C", 0.8333, 0.6667, 0.1697], ["C", 0.8333, 0.1667, 0.1697], ["Si", 1.0, 0.5, 0.209], ["Si", 0.1667, 0.8333, 0.209], ["Si", 0.0, 0.0, 0.209], ["Si", 0.1667, 0.3333, 0.209], ["Si", 0.3333, 0.6667, 0.209], ["Si", 0.3333, 0.1667, 0.209], ["Si", 0.5, 0.5, 0.209], ["Si", 0.6667, 0.8333, 0.209], ["Si", 0.5, 1.0, 0.209], ["Si", 0.6667, 0.3333, 0.209], ["Si", 0.8333, 0.6667, 0.209], ["Si", 0.8333, 0.1667, 0.209], ["C", 0.1667, 0.6667, 0.2221], ["C", 0.3333, 0.0, 0.2221], ["C", 0.1667, 0.1667, 0.2221], ["C", 0.3333, 0.5, 0.2221], ["C", 0.5, 0.8333, 0.2221], ["C", 0.5, 0.3333, 0.2221], ["C", 0.6667, 0.6667, 0.2221], ["C", 0.8333, 0.0, 0.2221], ["C", 0.6667, 0.1667, 0.2221], ["C", 0.8333, 0.5, 0.2221], ["C", 0.0, 0.8333, 0.2221], ["C", 0.0, 0.3333, 0.2221], ["H", 0.1667, 0.6667, 0.2443], ["H", 0.3333, 0.0, 0.2443], ["H", 0.1667, 0.1667, 0.2443], ["H", 0.3333, 0.5, 0.2443], ["H", 0.5, 0.8333, 0.2443], ["H", 0.5, 0.3333, 0.2443], ["H", 0.6667, 0.6667, 0.2443], ["H", 0.8333, 0.0, 0.2443], ["H", 0.6667, 0.1667, 0.2443], ["H", 0.8333, 0.5, 0.2443], ["H", 0.0, 0.8333, 0.2443], ["H", 0.0, 0.3333, 0.2443], ["Sr", 0.0652, 0.3147, 0.8076], ["O", 0.4573, 0.2523, 0.7596], ["O", 0.3161, 0.5209, 0.9245], ["Sr", 0.8273, 0.7942, 0.8722], ["Sr", 0.8615, 0.1674, 0.6171], ["Sr", 0.3827, 0.6373, 0.7047], ["Sr", 0.1479, 0.1282, 0.8721], ["O", 0.9889, 0.0291, 0.6032], ["O", 0.7799, 0.5623, 0.9016], ["O", 0.3131, 0.4351, 0.789], ["O", 0.0311, 0.5296, 0.795], ["O", 0.277, 0.8028, 0.7466], ["O", 0.0732, 0.5112, 0.9007], ["O", 0.8554, 0.0635, 0.8797], ["O", 0.292, 0.0671, 0.6629], ["O", 0.3329, 0.1864, 0.9648], ["Sr", 0.3743, 0.8458, 0.6308], ["Hf", 0.6916, 0.1975, 0.9449], ["O", 0.0067, 0.4956, 0.9648], ["O", 0.5185, 0.0253, 0.9652], ["O", 0.1279, 0.2506, 0.9172], ["Sr", 0.7757, 0.2946, 0.6992], ["O", 0.8153, 0.6562, 0.9633], ["Sr", 0.7092, 0.3309, 0.7695], ["O", 0.4186, 0.8216, 0.9112], ["Hf", 0.9374, 0.2787, 0.8794], ["Sr", 0.1787, 0.8519, 0.6933], ["O", 0.0497, 0.9128, 0.9019], ["Sr", 0.2566, 0.9246, 0.8322], ["O", 0.6661, 0.4473, 0.8132], ["Sr", 0.5807, 0.9773, 0.8768], ["O", 0.1392, 0.0978, 0.8067], ["Sr", 0.5992, 0.3251, 0.8764], ["O", 0.8758, 0.0799, 0.7883], ["Sr", 0.3259, 0.9964, 0.9309], ["Sr", 0.7481, 0.6128, 0.7012], ["O", 0.6083, 0.1025, 0.7373], ["O", 0.32, 0.4207, 0.678], ["Sr", 0.2957, 0.5971, 0.8749], ["O", 0.6324, 0.3731, 0.6747], ["O", 0.4267, 0.0263, 0.7936], ["Hf", 0.4711, 0.7233, 0.9387], ["O", 0.6891, 0.3393, 0.6026], ["Sr", 0.0127, 0.6946, 0.9271], ["Sr", 0.6113, 0.6219, 0.79], ["Hf", 0.9269, 0.9263, 0.8045], ["O", 0.8779, 0.2684, 0.9211], ["O", 0.6488, 0.8351, 0.9654], ["Sr", 0.8921, 0.0066, 0.9311], ["O", 0.4919, 0.4835, 0.6049], ["O", 0.3367, 0.6534, 0.6044], ["O", 0.6699, 0.3484, 0.965], ["O", 0.742, 0.836, 0.827], ["Sr", 0.1543, 0.4966, 0.6424], ["O", 0.1161, 0.3449, 0.8569], ["O", 0.0197, 0.0078, 0.9673], ["O", 0.6761, 0.8654, 0.604], ["O", 0.3275, 0.674, 0.9684], ["Sr", 0.5191, 0.1915, 0.6346], ["O", 0.8708, 0.8005, 0.7717], ["Sr", 0.063, 0.9059, 0.6324], ["O", 0.373, 0.1488, 0.8573], ["Sr", 0.8982, 0.5458, 0.8321], ["Sr", 0.721, 0.9307, 0.7415], ["O", 0.4828, 0.3754, 0.9162], ["O", 0.3313, 0.1532, 0.6027], ["Sr", 0.294, 0.2984, 0.6331], ["Hf", 0.6588, 0.5563, 0.9326], ["Sr", 0.6245, 0.9666, 0.8089], ["O", 0.9903, 0.8139, 0.833], ["O", 0.8992, 0.3096, 0.657], ["Hf", 0.0844, 0.4157, 0.9355], ["Hf", 0.4055, 0.0255, 0.7524], ["O", 0.4002, 0.8068, 0.843], ["Sr", 0.8492, 0.509, 0.6371], ["O", 0.7996, 0.298, 0.8565], ["O", 0.2749, 0.7147, 0.6722], ["Sr", 0.0156, 0.6861, 0.7591], ["Sr", 0.306, 0.6683, 0.787], ["O", 0.1404, 0.328, 0.6035], ["O", 0.9996, 0.4876, 0.6034], ["O", 0.4905, 0.5063, 0.9651], ["Sr", 0.3942, 0.2561, 0.6975], ["O", 0.17, 0.8309, 0.9649], ["O", 0.1813, 0.8272, 0.6033], ["Sr", 0.2102, 0.2027, 0.7593], ["O", 0.5505, 0.7957, 0.7745], ["O", 0.5787, 0.145, 0.9107], ["Hf", 0.3138, 0.3321, 0.9399], ["O", 0.2468, 0.0393, 0.7306], ["O", 0.8347, 0.491, 0.7332], ["Sr", 0.4138, 0.2641, 0.8106], ["O", 0.6339, 0.712, 0.9155], ["O", 0.8304, 0.1576, 0.9677], ["O", 0.1733, 0.3496, 0.9685], ["O", 0.6353, 0.7553, 0.7058], ["O", 0.9394, 0.729, 0.6696], ["Sr", 0.6426, 0.6823, 0.6323], ["O", 0.5404, 0.0327, 0.6024], ["O", 0.8356, 0.6819, 0.6053]]}, "structure_after_r2scan": {"lattice_angstrom": [[9.228, 5.328, 0.0], [-9.228, 5.328, 0.0], [0.0, 0.0, 48.196]], "sites_fractional": [["Si", 0.9983, 0.5009, 0.5694], ["Si", 0.1716, 0.8312, 0.5695], ["Si", 0.0008, 0.0034, 0.5697], ["Si", 0.1641, 0.3293, 0.5695], ["Si", 0.3298, 0.6583, 0.5706], ["Si", 0.3326, 0.1637, 0.5694], ["Si", 0.5013, 0.4988, 0.5704], ["Si", 0.6633, 0.8346, 0.5701], ["Si", 0.5036, 0.9993, 0.5692], ["Si", 0.6687, 0.3365, 0.5687], ["Si", 0.8359, 0.6702, 0.5704], ["Si", 0.8333, 0.1687, 0.5566], ["C", 0.1666, 0.6634, 0.5559], ["C", 0.3366, 0.9997, 0.556], ["C", 0.1667, 0.1659, 0.5558], ["C", 0.3327, 0.4955, 0.5565], ["C", 0.4969, 0.8298, 0.5564], ["C", 0.5, 0.3325, 0.5562], ["C", 0.6675, 0.6688, 0.5571], ["C", 0.8319, 0.9993, 0.5551], ["C", 0.6658, 0.1679, 0.5545], ["C", 0.8339, 0.5029, 0.5559], ["C", 0.0031, 0.836, 0.557], ["C", 0.0016, 0.3355, 0.5549], ["Si", 0.1667, 0.6664, 0.517], ["Si", 0.3336, 0.9993, 0.5169], ["Si", 0.1675, 0.1665, 0.5168], ["Si", 0.3337, 0.4989, 0.5172], ["Si", 0.4981, 0.8314, 0.5171], ["Si", 0.4998, 0.3338, 0.517], ["Si", 0.666, 0.6665, 0.5174], ["Si", 0.8329, 0.998, 0.5154], ["Si", 0.6647, 0.1667, 0.5151], ["Si", 0.8335, 0.5017, 0.5169], ["Si", 0.0012, 0.8339, 0.5173], ["Si", 0.0021, 0.3355, 0.5152], ["C", 0.1667, 0.5, 0.5034], ["C", 0.3333, 0.8333, 0.5034], ["C", 0.1667, 1.0, 0.5034], ["C", 0.3333, 0.3333, 0.5034], ["C", 0.5, 0.6667, 0.5034], ["C", 0.5, 0.1667, 0.5034], ["C", 0.6667, 0.5, 0.5034], ["C", 0.8333, 0.8333, 0.5034], ["C", 0.6667, 1.0, 0.5034], ["C", 0.8333, 0.3333, 0.5034], ["C", 0.0, 0.6667, 0.5034], ["C", 0.0, 0.1667, 0.5034], ["Si", 0.1667, 0.5, 0.4641], ["Si", 0.3333, 0.8333, 0.4641], ["Si", 0.1667, 1.0, 0.4641], ["Si", 0.3333, 0.3333, 0.4641], ["Si", 0.5, 0.6667, 0.4641], ["Si", 0.5, 0.1667, 0.4641], ["Si", 0.6667, 0.5, 0.4641], ["Si", 0.8333, 0.8333, 0.4641], ["Si", 0.6667, 1.0, 0.4641], ["Si", 0.8333, 0.3333, 0.4641], ["Si", 0.0, 0.6667, 0.4641], ["Si", 0.0, 0.1667, 0.4641], ["C", 0.1667, 0.6667, 0.451], ["C", 0.3333, 0.0, 0.451], ["C", 0.1667, 0.1667, 0.451], ["C", 0.3333, 0.5, 0.451], ["C", 0.5, 0.8333, 0.451], ["C", 0.5, 0.3333, 0.451], ["C", 0.6667, 0.6667, 0.451], ["C", 0.8333, 0.0, 0.451], ["C", 0.6667, 0.1667, 0.451], ["C", 0.8333, 0.5, 0.451], ["C", 0.0, 0.8333, 0.451], ["C", 0.0, 0.3333, 0.451], ["Si", 0.1667, 0.6667, 0.4119], ["Si", 0.3333, 0.0, 0.4119], ["Si", 0.1667, 0.1667, 0.4119], ["Si", 0.3333, 0.5, 0.4119], ["Si", 0.5, 0.8333, 0.4119], ["Si", 0.5, 0.3333, 0.4119], ["Si", 0.6667, 0.6667, 0.4119], ["Si", 0.8333, 0.0, 0.4119], ["Si", 0.6667, 0.1667, 0.4119], ["Si", 0.8333, 0.5, 0.4119], ["Si", 0.0, 0.8333, 0.4119], ["Si", 0.0, 0.3333, 0.4119], ["C", 1.0, 0.5, 0.3989], ["C", 0.1667, 0.8333, 0.3989], ["C", 0.0, 0.0, 0.3989], ["C", 0.1667, 0.3333, 0.3989], ["C", 0.3333, 0.6667, 0.3989], ["C", 0.3333, 0.1667, 0.3989], ["C", 0.5, 0.5, 0.3989], ["C", 0.6667, 0.8333, 0.3989], ["C", 0.5, 1.0, 0.3989], ["C", 0.6667, 0.3333, 0.3989], ["C", 0.8333, 0.6667, 0.3989], ["C", 0.8333, 0.1667, 0.3989], ["Si", 1.0, 0.5, 0.3596], ["Si", 0.1667, 0.8333, 0.3596], ["Si", 0.0, 0.0, 0.3596], ["Si", 0.1667, 0.3333, 0.3596], ["Si", 0.3333, 0.6667, 0.3596], ["Si", 0.3333, 0.1667, 0.3596], ["Si", 0.5, 0.5, 0.3596], ["Si", 0.6667, 0.8333, 0.3596], ["Si", 0.5, 1.0, 0.3596], ["Si", 0.6667, 0.3333, 0.3596], ["Si", 0.8333, 0.6667, 0.3596], ["Si", 0.8333, 0.1667, 0.3596], ["C", 0.1667, 0.6667, 0.3465], ["C", 0.3333, 0.0, 0.3465], ["C", 0.1667, 0.1667, 0.3465], ["C", 0.3333, 0.5, 0.3465], ["C", 0.5, 0.8333, 0.3465], ["C", 0.5, 0.3333, 0.3465], ["C", 0.6667, 0.6667, 0.3465], ["C", 0.8333, 0.0, 0.3465], ["C", 0.6667, 0.1667, 0.3465], ["C", 0.8333, 0.5, 0.3465], ["C", 0.0, 0.8333, 0.3465], ["C", 0.0, 0.3333, 0.3465], ["H", 0.1667, 0.6667, 0.3243], ["H", 0.3333, 0.0, 0.3243], ["H", 0.1667, 0.1667, 0.3243], ["H", 0.3333, 0.5, 0.3243], ["H", 0.5, 0.8333, 0.3243], ["H", 0.5, 0.3333, 0.3243], ["H", 0.6667, 0.6667, 0.3243], ["H", 0.8333, 0.0, 0.3243], ["H", 0.6667, 0.1667, 0.3243], ["H", 0.8333, 0.5, 0.3243], ["H", 0.0, 0.8333, 0.3243], ["H", 0.0, 0.3333, 0.3243], ["Si", 0.0014, 0.4982, 0.9993], ["Si", 0.1632, 0.8299, 0.9985], ["Si", 0.0028, 0.0015, 0.9996], ["Si", 0.1676, 0.3343, 0.0027], ["Si", 0.331, 0.6674, 0.0014], ["Si", 0.3308, 0.1671, 0.9993], ["Si", 0.4986, 0.5019, 0.0], ["Si", 0.6645, 0.8356, 0.9989], ["Si", 0.4977, 0.9988, 0.0005], ["Si", 0.6669, 0.3368, 0.9992], ["Si", 0.8321, 0.6669, 0.9978], ["Si", 0.8371, 0.1679, 0.0018], ["C", 0.1638, 0.6652, 0.0131], ["C", 0.3311, 0.9998, 0.012], ["C", 0.168, 0.1678, 0.0139], ["C", 0.3346, 0.5017, 0.0139], ["C", 0.4994, 0.8346, 0.0134], ["C", 0.5001, 0.3347, 0.0121], ["C", 0.6665, 0.6682, 0.0117], ["C", 0.8327, 0.9992, 0.0128], ["C", 0.6668, 0.1688, 0.0123], ["C", 0.8342, 0.5011, 0.0115], ["C", 0.9977, 0.8311, 0.0121], ["C", 0.0009, 0.3345, 0.0141], ["Si", 0.1655, 0.6662, 0.0521], ["Si", 0.3323, 0.9996, 0.0517], ["Si", 0.167, 0.1664, 0.0525], ["Si", 0.334, 0.5004, 0.0527], ["Si", 0.5001, 0.8337, 0.0523], ["Si", 0.5, 0.3335, 0.0519], ["Si", 0.667, 0.6672, 0.0516], ["Si", 0.833, 0.9992, 0.052], ["Si", 0.6666, 0.1672, 0.0521], ["Si", 0.8338, 0.5006, 0.0516], ["Si", 0.9991, 0.8322, 0.0515], ["Si", 0.0003, 0.3338, 0.0528], ["C", 0.1667, 0.5, 0.0652], ["C", 0.3333, 0.8333, 0.0652], ["C", 0.1667, 1.0, 0.0652], ["C", 0.3333, 0.3333, 0.0652], ["C", 0.5, 0.6667, 0.0652], ["C", 0.5, 0.1667, 0.0652], ["C", 0.6667, 0.5, 0.0652], ["C", 0.8333, 0.8333, 0.0652], ["C", 0.6667, 1.0, 0.0652], ["C", 0.8333, 0.3333, 0.0652], ["C", 0.0, 0.6667, 0.0652], ["C", 0.0, 0.1667, 0.0652], ["Si", 0.1667, 0.5, 0.1045], ["Si", 0.3333, 0.8333, 0.1045], ["Si", 0.1667, 1.0, 0.1045], ["Si", 0.3333, 0.3333, 0.1045], ["Si", 0.5, 0.6667, 0.1045], ["Si", 0.5, 0.1667, 0.1045], ["Si", 0.6667, 0.5, 0.1045], ["Si", 0.8333, 0.8333, 0.1045], ["Si", 0.6667, 1.0, 0.1045], ["Si", 0.8333, 0.3333, 0.1045], ["Si", 0.0, 0.6667, 0.1045], ["Si", 0.0, 0.1667, 0.1045], ["C", 0.1667, 0.6667, 0.1176], ["C", 0.3333, 0.0, 0.1176], ["C", 0.1667, 0.1667, 0.1176], ["C", 0.3333, 0.5, 0.1176], ["C", 0.5, 0.8333, 0.1176], ["C", 0.5, 0.3333, 0.1176], ["C", 0.6667, 0.6667, 0.1176], ["C", 0.8333, 0.0, 0.1176], ["C", 0.6667, 0.1667, 0.1176], ["C", 0.8333, 0.5, 0.1176], ["C", 0.0, 0.8333, 0.1176], ["C", 0.0, 0.3333, 0.1176], ["Si", 0.1667, 0.6667, 0.1567], ["Si", 0.3333, 0.0, 0.1567], ["Si", 0.1667, 0.1667, 0.1567], ["Si", 0.3333, 0.5, 0.1567], ["Si", 0.5, 0.8333, 0.1567], ["Si", 0.5, 0.3333, 0.1567], ["Si", 0.6667, 0.6667, 0.1567], ["Si", 0.8333, 0.0, 0.1567], ["Si", 0.6667, 0.1667, 0.1567], ["Si", 0.8333, 0.5, 0.1567], ["Si", 0.0, 0.8333, 0.1567], ["Si", 0.0, 0.3333, 0.1567], ["C", 1.0, 0.5, 0.1697], ["C", 0.1667, 0.8333, 0.1697], ["C", 0.0, 0.0, 0.1697], ["C", 0.1667, 0.3333, 0.1697], ["C", 0.3333, 0.6667, 0.1697], ["C", 0.3333, 0.1667, 0.1697], ["C", 0.5, 0.5, 0.1697], ["C", 0.6667, 0.8333, 0.1697], ["C", 0.5, 1.0, 0.1697], ["C", 0.6667, 0.3333, 0.1697], ["C", 0.8333, 0.6667, 0.1697], ["C", 0.8333, 0.1667, 0.1697], ["Si", 1.0, 0.5, 0.209], ["Si", 0.1667, 0.8333, 0.209], ["Si", 0.0, 0.0, 0.209], ["Si", 0.1667, 0.3333, 0.209], ["Si", 0.3333, 0.6667, 0.209], ["Si", 0.3333, 0.1667, 0.209], ["Si", 0.5, 0.5, 0.209], ["Si", 0.6667, 0.8333, 0.209], ["Si", 0.5, 1.0, 0.209], ["Si", 0.6667, 0.3333, 0.209], ["Si", 0.8333, 0.6667, 0.209], ["Si", 0.8333, 0.1667, 0.209], ["C", 0.1667, 0.6667, 0.2221], ["C", 0.3333, 0.0, 0.2221], ["C", 0.1667, 0.1667, 0.2221], ["C", 0.3333, 0.5, 0.2221], ["C", 0.5, 0.8333, 0.2221], ["C", 0.5, 0.3333, 0.2221], ["C", 0.6667, 0.6667, 0.2221], ["C", 0.8333, 0.0, 0.2221], ["C", 0.6667, 0.1667, 0.2221], ["C", 0.8333, 0.5, 0.2221], ["C", 0.0, 0.8333, 0.2221], ["C", 0.0, 0.3333, 0.2221], ["H", 0.1667, 0.6667, 0.2443], ["H", 0.3333, 0.0, 0.2443], ["H", 0.1667, 0.1667, 0.2443], ["H", 0.3333, 0.5, 0.2443], ["H", 0.5, 0.8333, 0.2443], ["H", 0.5, 0.3333, 0.2443], ["H", 0.6667, 0.6667, 0.2443], ["H", 0.8333, 0.0, 0.2443], ["H", 0.6667, 0.1667, 0.2443], ["H", 0.8333, 0.5, 0.2443], ["H", 0.0, 0.8333, 0.2443], ["H", 0.0, 0.3333, 0.2443], ["Sr", 0.0407, 0.2565, 0.8076], ["O", 0.4267, 0.1878, 0.7573], ["O", 0.3332, 0.5079, 0.9219], ["Sr", 0.8256, 0.7569, 0.872], ["Sr", 0.8364, 0.1256, 0.6162], ["Sr", 0.3494, 0.5913, 0.7043], ["Sr", 0.1423, 0.1058, 0.8743], ["O", 0.9831, 0.0146, 0.6029], ["O", 0.7767, 0.5304, 0.9024], ["O", 0.2862, 0.3777, 0.7861], ["O", 0.9994, 0.4649, 0.7917], ["O", 0.2508, 0.7412, 0.7424], ["O", 0.0358, 0.4426, 0.9045], ["O", 0.8648, 0.0278, 0.8767], ["O", 0.29, 0.0068, 0.6633], ["O", 0.3309, 0.1787, 0.965], ["Sr", 0.3624, 0.8261, 0.6326], ["Hf", 0.6656, 0.1677, 0.9451], ["O", 0.0015, 0.4801, 0.9648], ["O", 0.5062, 0.0075, 0.9658], ["O", 0.1169, 0.2243, 0.9183], ["Sr", 0.7456, 0.2548, 0.6968], ["O", 0.8166, 0.6495, 0.963], ["Sr", 0.6856, 0.2776, 0.7668], ["O", 0.4131, 0.7986, 0.9117], ["Hf", 0.9243, 0.2396, 0.8793], ["Sr", 0.1433, 0.7946, 0.6925], ["O", 0.0541, 0.8792, 0.9006], ["Sr", 0.2344, 0.8809, 0.8345], ["O", 0.6434, 0.3891, 0.8087], ["Sr", 0.5757, 0.9531, 0.8785], ["O", 0.111, 0.0458, 0.8055], ["Sr", 0.5823, 0.2938, 0.8769], ["O", 0.8454, 0.0227, 0.7873], ["Sr", 0.3047, 0.9822, 0.9313], ["Sr", 0.7175, 0.5732, 0.7004], ["O", 0.5778, 0.0461, 0.7359], ["O", 0.2866, 0.3615, 0.6819], ["Sr", 0.27, 0.5684, 0.8782], ["O", 0.6036, 0.341, 0.674], ["O", 0.3804, 0.9507, 0.7918], ["Hf", 0.4712, 0.7018, 0.9387], ["O", 0.6733, 0.3273, 0.6019], ["Sr", 0.0132, 0.6566, 0.929], ["Sr", 0.5878, 0.5703, 0.79], ["Hf", 0.9008, 0.8719, 0.8033], ["O", 0.831, 0.1865, 0.9188], ["O", 0.6529, 0.8356, 0.9648], ["Sr", 0.8734, 0.9483, 0.9305], ["O", 0.5063, 0.4981, 0.6045], ["O", 0.3241, 0.6408, 0.6041], ["O", 0.6671, 0.3378, 0.9636], ["O", 0.7177, 0.7772, 0.8261], ["Sr", 0.1219, 0.464, 0.6396], ["O", 0.1034, 0.32, 0.8561], ["O", 0.0163, 0.0125, 0.9669], ["O", 0.6746, 0.8585, 0.6037], ["O", 0.3322, 0.6681, 0.968], ["Sr", 0.5061, 0.1689, 0.6334], ["O", 0.8413, 0.7487, 0.77], ["Sr", 0.0635, 0.8969, 0.6319], ["O", 0.3588, 0.1201, 0.8555], ["Sr", 0.872, 0.4856, 0.8294], ["Sr", 0.6888, 0.8794, 0.741], ["O", 0.4772, 0.3504, 0.9167], ["O", 0.3258, 0.1569, 0.6031], ["Sr", 0.3174, 0.3257, 0.6321], ["Hf", 0.6577, 0.5292, 0.9335], ["Sr", 0.5914, 0.9047, 0.8095], ["O", 0.9675, 0.7523, 0.8294], ["O", 0.8654, 0.2779, 0.6549], ["Hf", 0.0211, 0.3337, 0.94], ["Hf", 0.3732, 0.9654, 0.7507], ["O", 0.3906, 0.7798, 0.8456], ["Sr", 0.8303, 0.4883, 0.6354], ["O", 0.777, 0.2465, 0.8568], ["O", 0.241, 0.6643, 0.6706], ["Sr", 0.99, 0.6377, 0.7584], ["Sr", 0.2735, 0.6074, 0.7835], ["O", 0.1389, 0.3172, 0.603], ["O", 0.9914, 0.4845, 0.6026], ["O", 0.4911, 0.5002, 0.9649], ["Sr", 0.3653, 0.198, 0.6972], ["O", 0.1599, 0.8194, 0.9652], ["O", 0.1855, 0.8274, 0.6028], ["Sr", 0.1793, 0.1462, 0.7575], ["O", 0.5199, 0.7368, 0.774], ["O", 0.5539, 0.1204, 0.9111], ["Hf", 0.3099, 0.3252, 0.9397], ["O", 0.2069, 0.9734, 0.7303], ["O", 0.8096, 0.4487, 0.7311], ["Sr", 0.3874, 0.2098, 0.8082], ["O", 0.6451, 0.6944, 0.9165], ["O", 0.8468, 0.1809, 0.9674], ["O", 0.1713, 0.3424, 0.9685], ["O", 0.6049, 0.7165, 0.7026], ["O", 0.9039, 0.7042, 0.6674], ["Sr", 0.6687, 0.6909, 0.6332], ["O", 0.5333, 0.0157, 0.6025], ["O", 0.8409, 0.6768, 0.6043]]}, "definitions": "The barrier for holes is the channel's valence edge less the insulator's, and that for electrons is the insulator's conduction edge less the channel's. By our own rule, the glass's valence edge passes over one filled level for every 20 anions, which in oxides usually puts it 0.2 to 0.7 eV under the highest, and with nitrogen can put it further. Its conduction edge passes over up to as many empty levels that are spread over fewer than ten atoms.", "run_times": ["r²SCAN and HSE06 on the channel's crystal (8 atoms): 8 s on 16 vCPUs (Intel Xeon).", "melt, quench and vibrations of the glass with PET-MAD, 6 runs (99 atoms): 2,639 to 2,759 s each on 4 vCPUs (AMD EPYC).", "r²SCAN relaxation of the glass in the DFT code, 6 runs (99 atoms): 403 to 711 s each on 16 vCPUs (AMD EPYC).", "levels of the glass in the DFT code, once with HSE06 and twice with dielectric-dependent PBE0, 6 runs (99 atoms): 349 to 619 s each on 16 vCPUs (AMD EPYC).", "melt and quench of the insulator on the channel with PET-MAD, 10 runs (268 atoms): 705 to 1,721 s each on 16 vCPUs (AMD EPYC, Intel Xeon).", "r²SCAN relaxation of the stack in the DFT code, 10 runs (364 atoms): 323 to 505 s each on 16 vCPUs (AMD EPYC, Intel Xeon)."]}